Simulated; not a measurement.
{"formula": "La2CuNiO6", "space_group": "R-3", "property": "magnetic ground state among collinear orders", "method": {"name": "r²SCAN+U (U = 3 eV on Cu and 2.4 eV on Ni)", "program": "dft", "known_error": "On oxides and halides with a U in our tests, it told rightly whether a magnet has a net moment or is an antiferromagnet in 158 of 184, missed measured ordered moments by 0.3 μB on average, and gave an order to 10 of 11 that really have none. Its competing phases and elements may have used one too. Put on one zero, their energies agreed within 0.13 meV per atom in nine of ten, but about one magnetic run in fifty ended in another state."}, "notes": ["The moments are spins alone, and a site's is that within a sphere whose radius is about 0.4 of its atom's shortest bond."], "caution": "Some of these results are doubtful; see the notes after them.", "structure": {"cell": {"a": 5.492, "c": 13.134}, "sites": [["La", "6c", 0, 0, 0.2504], ["Cu", "3a", 0, 0, 0], ["Ni", "3b", 0, 0, 0.5], ["O", "18f", -0.0078, 0.4422, 0.7511]], "relaxed_in": "r²SCAN+U (U = 3 eV on Cu and 2.4 eV on Ni)", "starting_structure": "a calculated one from the Alexandria database"}, "values": {"magnetic_order": "ferrimagnetic", "kind_of_order_is_decided_in_this_method": true, "net_moment_μB_per_formula_unit": 1.0, "magnetisation_T": 0.1, "site_moments_μB": {"Cu": 0.8, "Ni": -0.75, "O": 0.16}, "spin_polarisation_at_fermi_level_percent": -100, "whole_band_gap_of_the_insulating_spin_eV": 2.53, "list_of_orders": [{"order": "the ground state's order (spins opposed in all of the Cu–Ni pairs at 3.83 Å, all at 3.86 Å and none of the Cu–Cu pairs at 5.41 Å)", "energy_meV_per_magnetic_atom": 0}, {"order": "spins opposed in none of the Cu–Ni pairs at 3.83 Å, all at 3.86 Å and 2/3 of the Cu–Cu pairs at 5.41 Å", "energy_meV_per_magnetic_atom": 18.4}, {"order": "spins opposed in all of the Cu–Ni pairs at 3.83 Å, half at 3.86 Å and 2/3 of the Cu–Cu pairs at 5.41 Å", "energy_meV_per_magnetic_atom": 34}]}, "ground_state": {"method": "r²SCAN+U", "program": "dft", "energy_above_hull_meV_per_atom": 23}, "notes_on_the_results": {"notes": ["By their coarse meshes of k-points, the list's energies can be several meV off.", "The polarisation is averaged over about 0.1 eV, and is negative since it favours the minority spin.", "Spins are opposed in all of the Cu–Ni pairs at 3.85 Å and in none of the Cu–Cu pairs at 5.41 Å. The pairs that O bridges at over 140° are Cu–O–Ni at 3.85 Å (163°), all opposed.", "This is the lowest state found from 13 collinear starts. The list's distances and energies, per Cu or Ni atom, are from rougher runs with fewer k-points, on the structure relaxed from parallel spins. Some spins of a parallel start turned over by themselves, so there is no relaxed parallel state to compare with. The list leaves out further states, from +72 up.", "The electrons with a U may settle in several states, and this is the lowest that a search found in this cell.", "It is a half-metal, with its gap in the majority spin.", "The crystal comes out as a metal with its U, which suits insulators: a U favours moments, and an order of charges or orbitals that would open a gap can be missed."]}}